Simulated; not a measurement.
{"material": "a (001) superlattice of anatase TiO₂ and ZrO₂, with 5 and 1 planes of cations in turn, stress-free", "wanted": "its permittivity, soft modes and gap, as a capacitor's dielectric", "series": ["a (001) superlattice of anatase TiO₂ and ZrO₂, stress-free: the number of planes of each changes", "a (001) superlattice of anatase TiO₂ and another oxide, with 5 and 1 planes of cations in turn, stress-free: that oxide changes"], "method": "Plane-wave PAW DFT in VASP 6.6.1 (a patched build, r10), at 0 K and without spin, in a neutral periodic cell, Ti₁₀Zr₂O₂₄. It has a cutoff of 600 eV, mostly the GW potentials, a correction for Pulay stress, and 16 k-points, moved a quarter of a step off Γ. The learned potential PET-MAD searched for distortions from 34 shaken starts, and PBEsol relaxed its lowest 2 minima and went on from the lowest. Each functional relaxed the atoms and the lattice itself, and went on downhill wherever a vibration at Γ was unstable, alone or with a strain, whose stiffness was taken from the learned potential. So only distortions with this cell's period were tried. Force constants are by central differences: along all 105 directions in PBEsol, and along the soft and polar ones (21 in r²SCAN+rVV10 and 26 in the LDA) in the others, with PBEsol's between the rest. Optical permittivities and Born charges are by perturbation theory, which VASP doesn't have for meta-GGAs. So each permittivity that is labelled r²SCAN+rVV10 has that functional's structure and forces, but PBEsol's optical part and Born charges on that structure. For fields of 1 MV/cm, the atoms are relaxed at fixed strain under the field's forces on their zero-field Born charges, with the symmetry that the field leaves. Gaps are on a finer mesh through Γ. A hybrid's is for the r²SCAN+rVV10 structure, as PBEsol's gap there plus the hybrid's change from it on a coarse mesh. The dielectric-dependent hybrid is PBE0 with its share of exact exchange set to 1 over PBEsol's mean optical permittivity there.", "definitions": "Permittivities are relative and at fixed strain, for one domain with classical ions at 0 K, and have no part from moving walls, hopping defects or carriers. a, b and c are the conventional axes of the ideal anatase structure, as this cell deforms them. Where it shears them, values along a, b and c are along the three perpendicular directions that lie nearest to them. A mean is a third of the trace. A numerical range is for every force constant being 0.1 eV/Å² stiffer or softer, and a permittivity is given as over a value where a direction that carries a dipole is too flat to resolve. The permittivity between two fields is the change in electric displacement over the change in field, each applied to the relaxed cell. An axis's soft mode is the lowest transverse vibration that gives at least a tenth of the ions' permittivity along it, or else the one that gives most. Where several give about a tenth, a slight change in the forces can change which that is. A negative frequency is an imaginary one. A polar distortion is one that allows a polarisation which the ions on their ideal sites wouldn't, and may be only a dopant's off-centring. Shifts are from the nearest ideal sites, less the anions' mean shift. Their polarisation has no part from the electrons, and includes that of the atoms that move around a dopant or vacancy, which isn't ferroelectricity. Space groups hold within 0.012 Å, and coordinations are Hoppe's effective ones. A cell's framework is the bonds of the cations on Ti's sites, up to 1.3 times each one's mean length. The cell counts as its phase while it keeps most of the ideal framework's bonds, gains few others, and keeps roughly its shape, so it may be tilted, distorted, or rebuilt around a dopant.", "known_errors": ["Against measurements, where the first method is judged by marks that were set beforehand. In these checks alone, a cell with any polar distortion counts as having a 1/ε of 0, since none of the measured crystals is ferroelectric.", "1/ε of rutile, anatase, SnO₂ and GeO₂ at room temperature, in r²SCAN+rVV10, PBEsol and the LDA: 7 values are off by a mean 27%, 31% and 21%, or with signs −23%, −31% and −19% (mark 20%). That misses.", "1/ε of rutile, titanates and BaZrO₃ under 50 K, in r²SCAN+rVV10, PBEsol and the LDA: 6 values are off by a mean 32%, 49% and 31%, or with signs −27%, −49% and −2.7% (mark 20%). That misses.", "1/ε between undoped oxides or their axes, in r²SCAN+rVV10, PBEsol and the LDA: 20 changes are off by 23%, 24% and 26% of their mean size (mark 50%); the sign is right in 20, 20 and 20 of 20 (mark 80%). That passes. Scored again afterwards, with each polar cell's own permittivity: 20 changes are off by 24%, 26% and 26% of their mean size; the sign is right in 20, 19 and 20 of 20.", "SrTiO₃'s permittivity between ±1 MV/cm at room temperature, from a fit that is probably extrapolated, and which of two directions in rutile a field lowers more, in r²SCAN+rVV10, PBEsol and the LDA: 1 value is off by 39%, 54% and 17%, or with signs 39%, 54% and 17% (mark 30%); the sign is right in 1, 1 and 1 of 1 (mark 100%). That misses.", "Undoped oxides' soft modes at room temperature, in r²SCAN+rVV10, PBEsol and the LDA: 11 values are off by a mean 17%, 27% and 15%, or with signs −14%, −27% and −9% (mark 15%). That misses.", "Undoped oxides' lattice constants at room temperature, in r²SCAN+rVV10, PBEsol and the LDA: 12 values are off by a mean 0.2%, 0.3% and 1.2%, or with signs −0.2%, −0.3% and −1.2% (mark 0.5%). That passes.", "Undoped oxides' optical permittivity, which for the first method is PBEsol's on its structure, in r²SCAN+rVV10, PBEsol and the LDA: 7 values are off by a mean 15%, 16% and 15%, or with signs 15%, 16% and 15% (mark 10%). That misses.", "Undoped oxides' gaps, mostly optical ones, in HSE06, the dielectric-dependent hybrid, r²SCAN+rVV10, PBEsol and the LDA: 18 values are off by a mean 8%, 6%, 29%, 42% and 40%, or with signs −2.6%, 3.0%, −29%, −42% and −40% (mark 10%); 11 changes are off by 38%, 20%, 38%, 48% and 43% of their mean size (mark 50%); the sign is right in 10, 11, 10, 9 and 10 of 11 (mark 80%). That passes.", "No superlattice has a check against measurements.", "A ferroelectric cell's permittivity is that of one frozen domain. So a dopant or strain that makes it more polar can lower it here, and yet raise it at room temperature, by bringing the Curie point nearer. No such permittivity has a check against measurements.", "A finer k-mesh moved a soft mode's force constant by up to 0.1 eV/Å² in rutile, anatase and SrTiO₃, which is about 3% of a permittivity of 100, and 30% of one of 1,000. Equivalent axes can differ by as much. Four cases were repeated whole on finer meshes, which moved their gaps by under 1%.", "In the first 63 repeats in Quantum ESPRESSO, with other potentials, PBEsol's 1/ε differed by a median 3%. Soft crystals differed more: KTaO₃'s permittivity was about 330 here and 2,500 there, and BaO's 109 and 75.", "The learned potential slightly favours polar forms. Of the first 135 cells that were searched again from another seed, two ended lower, by 1 and 4 meV per formula unit. "], "doubts": ["Some of these results are doubtful; see the notes after them."], "static_permittivity_normal_to_the_layers": {"r²SCAN+rVV10": 25.0, "LDA": 22.4}, "static_permittivity_along_a_b_c": {"r²SCAN+rVV10": [76.8, 76.8, 25.0], "LDA": [107, 107, 22.4]}, "mean_static_permittivity": {"r²SCAN+rVV10": 59.6, "LDA": 78.8}, "principal_static_permittivities": {"r²SCAN+rVV10": [23.5, 74.8, 80.4], "LDA": [22.4, 106, 108]}, "optical_permittivity_along_a_b_c": {"LDA": [6.52, 6.52, 5.83]}, "normal to the layers": {"static_permittivity's_numerical_range": {"r²SCAN+rVV10": [24.7, 25.5], "LDA": [22.3, 22.5]}, "permittivity_between_fields_of_±1_MV_per_cm": {"r²SCAN+rVV10": 25.2, "LDA": 22.3}, "polarisation_gained_in_each_field_uC_per_cm2": {"r²SCAN+rVV10": [2.14, 2.14], "LDA": [1.88, 1.88]}, "energy_stored_in_each_field_J_per_cm3": {"r²SCAN+rVV10": [1.08, 1.08], "LDA": [0.93, 0.93]}}, "soft_mode_along_a_b_c_per_cm": {"r²SCAN+rVV10": [85, 85, 352], "LDA": [52, 52, 355]}, "its_share_of_the_ions'_permittivity": {"r²SCAN+rVV10": [0.14, 0.14, 0.46], "LDA": [0.15, 0.15, 0.61]}, "gap_eV": {"r²SCAN+rVV10": 2.46, "LDA": 2.04, "HSE06": 3.6, "dielectric-dependent hybrid": 3.5}, "dielectric-dependent_hybrid's_share_of_exact_exchange": 0.16, "space_group": {"r²SCAN+rVV10": "C2, with a polar distortion", "PBEsol": "C2, with a polar distortion", "LDA": "C222_1"}, "a_b_c_A": {"r²SCAN+rVV10": [3.811, 3.811, 9.734], "LDA": [3.775, 3.775, 9.668]}, "angles_deg": {"r²SCAN+rVV10": [89.9, 90.1, 90.0], "LDA": [90.0, 90.0, 90.0]}, "volume_per_formula_unit_A3": {"r²SCAN+rVV10": 35.35, "LDA": 34.45}, "mean_polar_shift_of_Ti_along_a_b_c_A": {"r²SCAN+rVV10": [0.007, 0.007, 0.0], "LDA": [0.0, 0.0, 0.0]}, "polarisation_of_the_ions'_shifts_by_formal_charges_uC_per_cm2": {"r²SCAN+rVV10": 1.6, "LDA": 0.0}, "what_explains_them_in_r²SCAN+rVV10": {"by_element": {"Ti": {"mean_bond_A": 1.952, "shortest_bond_A": 1.898, "coordination": 6.0, "largest_shift_A": 0.19}, "Zr": {"mean_bond_A": 2.05, "shortest_bond_A": 2.009, "coordination": 5.6, "largest_shift_A": 0.0}, "O": {"largest_shift_A": 0.26}}, "framework's_bonds": {"ideal": 72, "lost": 0, "new": 0}, "valence_edge": {"over_the_mean_potential_at_the_oxygen_cores_eV": 122.3, "elements'_shares": {"O": 0.97}}, "conduction_edge": {"over_the_mean_potential_at_the_oxygen_cores_eV": 124.77, "elements'_shares": {"Ti": 0.98}}}, "changes": {"from": "anatase TiO₂, stress-free", "1000 over the mean static permittivity": {"r²SCAN+rVV10": -4.2, "LDA": -9.7, "methods_agree_on_the_sign": "yes"}, "the gap, in eV": {"r²SCAN+rVV10": -0.09, "LDA": -0.07, "HSE06": -0.09, "dielectric-dependent hybrid": 0.0, "methods_agree_on_the_sign": "too close to tell"}}, "r²SCAN+rVV10_structure": {"cell_A": [[3.811, 3.811, 0.0], [3.812, -3.812, -0.004], [-1.899, -1.913, -14.601]], "fractional_positions": {"Ti": "0.1613 0.7480 0.8272; 0.1780 0.4925 0.3456; 0.0007 0.2520 0.5061; 0.6617 0.2479 0.8281; 0.3325 0.0000 0.6667; 0.6807 0.9951 0.3455; 0.0018 0.0049 0.9878; 0.5003 0.7521 0.5053; 0.8317 0.5000 0.6667; 0.4991 0.5075 0.9878", "Zr": "0.3327 0.2501 0.1667; 0.8326 0.7499 0.1666", "O": "0.4270 0.5000 0.8535; 0.0950 0.7499 0.6922; 0.2305 0.7497 0.9613; 0.0832 0.4793 0.2092; 0.0694 0.2501 0.6411; 0.2402 0.5000 0.4799; 0.9273 0.0013 0.8534; 0.5954 0.2499 0.6929; 0.7311 0.2489 0.9637; 0.4005 0.9991 0.8016; 0.2656 0.0009 0.5317; 0.6235 0.0196 0.2091; 0.2576 0.2492 0.0160; 0.4090 0.2515 0.3174; 0.7405 0.9987 0.4799; 0.0811 0.9804 0.1242; 0.4340 0.7511 0.3696; 0.5691 0.7501 0.6404; 0.8995 0.5001 0.8017; 0.7645 0.4999 0.5317; 0.9359 0.2503 0.3721; 0.7582 0.7485 0.0159; 0.9083 0.7508 0.3174; 0.5406 0.5207 0.1241"}}, "notes_on_the_results": {"doubts": ["The cell has a polar distortion in r²SCAN+rVV10 and PBEsol but not in the LDA, so their static permittivities lie on opposite sides of a polar instability.", "In r²SCAN+rVV10 and PBEsol the cell is polar, so its permittivity may be a frozen ferroelectric's, and far from that at room temperature."]}, "run_times": ["a search with the learned potential PET-MAD (36 atoms): 262 s on 16 vCPUs (AMD EPYC).", "PBEsol relaxation in VASP, 3 runs (36 atoms): 514 to 1,237 s each on 32 vCPUs (AMD EPYC).", "PBEsol forces on displaced atoms in VASP, 11 runs (36 atoms): 981 to 2,153 s each on 32 vCPUs (AMD EPYC, Intel Xeon).", "r²SCAN+rVV10 relaxation in VASP, 2 runs (36 atoms): 1,814 to 2,689 s each on 32 vCPUs (AMD EPYC, Intel Xeon).", "PBEsol permittivity and Born charges by perturbation theory in VASP, 2 runs (36 atoms): 1,910 to 2,420 s each on 32 vCPUs (AMD EPYC).", "r²SCAN+rVV10 forces on displaced atoms in VASP, 7 runs (36 atoms): 929 to 1,767 s each on 32 vCPUs (AMD EPYC, Intel Xeon).", "r²SCAN+rVV10 relaxation under constant forces in VASP, 2 runs (36 atoms): 965 to 2,131 s each on 32 vCPUs (AMD EPYC, Intel Xeon).", "r²SCAN+rVV10 levels on a fine mesh in VASP (36 atoms): 356 s on 32 vCPUs (AMD EPYC).", "PBEsol relaxation under constant forces in VASP (36 atoms): 661 s on 32 vCPUs (AMD EPYC).", "PBEsol levels on a fine mesh in VASP, 2 runs (36 atoms): 244 to 369 s each on 32 vCPUs (AMD EPYC, Intel Xeon).", "LDA relaxation in VASP, 2 runs (36 atoms): 487 to 1,288 s each on 32 vCPUs (AMD EPYC).", "LDA forces on displaced atoms in VASP, 4 runs (36 atoms): 652 to 1,189 s each on 32 vCPUs (AMD EPYC).", "LDA permittivity and Born charges by perturbation theory in VASP (36 atoms): 2,789 s on 32 vCPUs (AMD EPYC).", "LDA relaxation under constant forces in VASP (36 atoms): 276 s on 32 vCPUs (Intel Xeon).", "LDA levels on a fine mesh in VASP (36 atoms): 294 s on 32 vCPUs (AMD EPYC).", "HSE06 single point in VASP (36 atoms): 2,067 s on 32 vCPUs (AMD EPYC).", "dielectric-dependent hybrid single point in VASP (36 atoms): 1,245 s on 32 vCPUs (AMD EPYC)."]}